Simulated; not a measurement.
{"material": "amorphous SiO₂/largely crystalline HfO₂ with an oxide layer of 50% Dy and 50% Ga", "family": "dipole layers between amorphous silica and largely crystalline hafnia", "design": {"dopant": "Ga", "codopant": "Dy", "share": 50}, "added_cations_1e14_per_cm2": {"Dy": 3.63, "Ga": 3.63}, "method": "Learned potentials made this structure. NEP89 quenched the two films, and PET-MAD relaxed them, and then, with every mass set to 25 u, melted the middle of the stack at 5000 K, held it at 3200 K for 4.5 ps, cooled it to 1400 K in 9 ps and then to 100 K, and relaxed it. r²SCAN in our DFT code at 500 eV (PAW, Γ point, dipole correction) then relaxed it for up to 12 steps, towards 0.12 eV/Å. Atoms tagged 0 stayed where the potentials put them, and those tagged 2 moved as one body. The undoped stacks' and crystalline oxides' values were calculated beforehand in our DFT code, with the same PAW files. A threshold shift is the vacuum step of a blank, which is the same stack with a layer of HfO₂, less this stack's. The learned potential is poor for open 4f shells, so it melted Y in place of Dy, and only the DFT relaxation tells the two apart. There Dy is trivalent, with its 4f electrons held in the core, so their levels are left out of the gap.", "check_against_measurements": "This method missed its check: for six elements, differences between mean shifts were 0.32 V off, where 0.25 was allowed and predicting no change gives 0.44. That supports a large change's direction, and not its size. The other quantities are unchecked. Measured with Dy alone, in other stacks: about −0.25 V from a 1 nm cap, of which an unknown share reached the interface (Van Elshocht et al., Journal of Vacuum Science and Technology B 27, 209, 2009). No measured shift was compared for Ga.", "limits": "There is no silicon channel, gate metal or fixed charge, and the layer was put at the interface by hand. The potentials have no explicit long-range electrostatics. PET-MAD's energies favour large dipoles more than r²SCAN's do, so it probably exaggerates differences between layers. The slab's free faces can set its gap. The melt's height is fixed by an assumed volume for each oxide, which the added thickness mostly repeats.", "note": "This is one small glass. Its step scatters from glass to glass by 0.6 to 1.2 V, depending on the layer, so only the mean of many is a prediction. A state's shares are as our DFT code divides it among the atoms, and another division would give other shares.", "caution": "Some of these results are doubtful; see the notes after them.", "zero_of_the_shifts": "The blank only adds HfO₂ to HfO₂, which should shift nothing, yet its vacuum step lies 0.26 ± 0.05 V from that of the stack with no layer, for an unknown cause. So the zero of these shifts is unsure by about that much, and those from the blank were mostly more negative than the measured ones. This layer's mean shift is negative from the blank and positive from the stack with no layer, so the calculation doesn't show which way it moves a threshold.", "threshold_shift_of_all_cells_V": {"mean": -0.204, "standard_error": 0.069, "cells": 127, "mean_from_the_stack_with_no_layer": 0.061}, "r2SCAN": {"vacuum_step_hafnia_less_silica_eV": -0.528, "slab_gap_eV": 4.266, "highest_filled_state_shares": {"O": 0.95, "Si": 0.0, "Hf": 0.04, "Dy": 0.01, "Ga": 0.0}, "lowest_empty_state_shares": {"O": 0.58, "Si": 0.03, "Hf": 0.14, "Dy": 0.11, "Ga": 0.14}, "threshold_shift_V": -1.021, "largest_force_left_eV_per_angstrom": 0.109, "dopants": {"Dy": {"effective_coordination_number": 4.79, "oxygen_bond_angstrom": 2.238, "share_of_its_oxygens_on_Si": 0.28, "share_of_its_oxygens_on_Hf": 0.72}, "Ga": {"effective_coordination_number": 4.35, "oxygen_bond_angstrom": 1.92, "share_of_its_oxygens_on_Si": 0.0, "share_of_its_oxygens_on_Hf": 0.94}}, "Si_O_Si_bridges": 46, "oxygens_on_one_Si": 4, "O_O_bonds": 0}, "structure_from_the_learned_potentials": {"cell_angstrom": [10.5, 10.5, 29.0], "elements": "O O Si O O O O O O O Si O O O Si Si O O Si Si O O Si Si O O Si O Si Si O Si Si Si Si Si O Si Si O Si O Si O O O O O Si O O O O O O Si O O O O O O O Si O O Si O O O O O Hf O O Hf O O O O O Hf Hf Hf O Hf O O O O Hf O O O Hf O O Hf Hf O O O O O O O Hf O O O Hf Hf Hf O O O O O O O O Hf O O O Hf Hf Hf O Hf O Hf O O Hf O O O O Hf Hf Hf O O Dy O Ga O O O O Dy O O O Dy O Ga O Ga O Ga Dy O", "tags": "01011101001011010000100101111100011100000000010100001111011111011111100021121221221111222221221111221121121221112112212122112112122221121122122111111111111111111111", "positions_angstrom": [[8.918, 8.432, 8.419], [3.475, 10.27, 12.328], [9.775, 1.052, 7.185], [7.702, 10.103, 10.064], [9.646, 9.006, 11.208], [5.617, 0.764, 11.184], [4.837, 8.443, 8.017], [9.893, 6.712, 12.032], [6.283, 1.078, 8.633], [0.777, 1.049, 6.598], [6.693, 7.686, 12.064], [5.702, 6.305, 5.588], [1.337, 10.314, 10.531], [4.891, 6.448, 9.988], [7.134, 6.383, 6.461], [1.869, 9.991, 12.029], [3.78, 4.45, 5.334], [2.109, 9.531, 5.473], [1.842, 8.138, 6.314], [5.511, 2.351, 7.987], [10.02, 8.417, 14.093], [2.535, 3.349, 7.287], [4.111, 5.93, 5.984], [8.062, 3.804, 10.489], [6.579, 3.515, 7.764], [1.436, 8.482, 12.383], [0.606, 1.145, 9.932], [4.071, 4.624, 11.778], [10.311, 8.195, 12.484], [8.535, 8.731, 10.014], [4.159, 5.885, 7.608], [8.142, 3.76, 7.486], [2.794, 3.078, 8.856], [0.906, 2.037, 12.65], [2.546, 4.148, 11.48], [10.245, 5.189, 12.45], [8.94, 2.442, 6.886], [2.239, 0.499, 6.171], [9.228, 8.556, 6.828], [8.087, 7.658, 6.059], [5.133, 6.892, 8.451], [8.111, 5.044, 6.461], [3.501, 2.99, 6.023], [4.367, 2.756, 9.056], [4.866, 2.257, 6.513], [0.065, 1.959, 11.222], [2.849, 6.98, 5.665], [6.557, 4.427, 10.616], [3.508, 9.333, 8.346], [3.264, 0.193, 7.452], [6.653, 6.576, 8.003], [2.259, 8.384, 7.883], [7.548, 7.6, 10.652], [1.302, 4.983, 12.063], [2.37, 2.66, 12.127], [4.647, 9.956, 11.229], [0.204, 7.961, 6.371], [2.396, 4.261, 9.865], [7.764, 2.205, 10.624], [6.008, 6.231, 12.338], [5.48, 8.724, 11.767], [1.181, 0.49, 13.092], [8.663, 4.085, 8.997], [6.886, 0.954, 10.139], [3.806, 9.718, 9.878], [9.099, 4.335, 11.63], [5.36, 5.38, 11.133], [1.841, 1.856, 9.216], [10.081, 5.302, 14.05], [9.102, 10.183, 6.576], [2.8, 1.732, 5.24], [9.939, 0.973, 8.805], [10.287, 7.994, 23.333], [5.061, 2.619, 19.709], [8.731, 2.62, 19.944], [6.786, 2.746, 23.336], [1.643, 5.145, 19.955], [1.539, 4.039, 23.707], [3.286, 1.271, 21.946], [5.036, 10.388, 20.111], [10.285, 9.245, 21.75], [3.287, 2.745, 23.333], [3.534, 3.644, 16.366], [10.155, 9.05, 16.071], [6.526, 7.207, 18.29], [6.69, 8.95, 19.58], [8.537, 1.6, 23.76], [3.286, 6.522, 21.948], [6.788, 6.521, 21.947], [8.535, 9.289, 23.708], [8.537, 5.408, 22.235], [6.241, 10.023, 17.836], [10.288, 6.523, 21.944], [1.536, 1.598, 23.758], [1.388, 1.016, 18.366], [7.035, 4.626, 18.006], [1.782, 4.773, 16.4], [10.356, 3.823, 19.585], [3.287, 7.995, 23.335], [5.036, 1.599, 23.759], [1.322, 7.905, 19.413], [3.601, 5.078, 18.13], [10.286, 1.272, 21.947], [8.144, 10.438, 20.085], [8.314, 4.374, 15.683], [5.037, 6.849, 23.759], [8.363, 6.296, 18.301], [6.786, 9.244, 21.751], [10.286, 3.996, 21.753], [1.248, 7.667, 16.527], [4.997, 1.094, 18.397], [6.79, 3.258, 16.322], [6.788, 7.994, 23.334], [10.267, 5.309, 18.106], [4.905, 7.893, 20.081], [5.032, 4.039, 23.708], [8.533, 4.041, 23.709], [3.477, 7.58, 17.978], [6.787, 1.272, 21.948], [3.003, 2.42, 18.028], [8.539, 6.848, 23.76], [5.036, 0.158, 22.235], [8.987, 7.308, 16.597], [1.674, 10.435, 20.104], [3.286, 3.995, 21.75], [3.175, 8.933, 19.686], [6.918, 3.598, 19.7], [1.535, 0.159, 22.232], [5.119, 5.097, 20.137], [5.036, 5.409, 22.235], [5.036, 9.289, 23.708], [8.535, 0.16, 22.234], [6.786, 3.994, 21.752], [8.458, 10.0, 16.07], [3.239, 3.729, 19.684], [1.535, 9.289, 23.706], [10.124, 10.256, 18.454], [8.68, 7.93, 19.493], [3.287, 9.243, 21.75], [10.287, 2.745, 23.336], [1.711, 6.249, 17.918], [1.536, 5.409, 22.235], [1.535, 6.848, 23.76], [4.926, 9.957, 15.331], [8.397, 6.492, 14.692], [5.283, 4.344, 15.645], [10.265, 8.901, 19.804], [6.825, 1.595, 15.048], [7.116, 1.988, 18.098], [2.974, 2.502, 14.91], [0.156, 2.788, 13.799], [10.452, 3.751, 15.686], [10.312, 2.374, 17.836], [1.247, 10.37, 16.403], [7.483, 7.974, 13.401], [4.668, 1.385, 14.344], [4.96, 2.023, 16.604], [6.703, 10.398, 15.984], [1.44, 2.58, 19.877], [4.905, 6.446, 18.833], [3.297, 10.31, 18.115], [8.744, 1.126, 18.764], [3.03, 9.062, 16.34], [8.506, 5.149, 20.092]]}, "structure_after_r2SCAN": {"cell_angstrom": [10.5, 10.5, 29.0], "elements": "O O Si O O O O O O O Si O O O Si Si O O Si Si O O Si Si O O Si O Si Si O Si Si Si Si Si O Si Si O Si O Si O O O O O Si O O O O O O Si O O O O O O O Si O O Si O O O O O Hf O O Hf O O O O O Hf Hf Hf O Hf O O O O Hf O O O Hf O O Hf Hf O O O O O O O Hf O O O Hf Hf Hf O O O O O O O O Hf O O O Hf Hf Hf O Hf O Hf O O Hf O O O O Hf Hf Hf O O Dy O Ga O O O O Dy O O O Dy O Ga O Ga O Ga Dy O", "tags": "01011101001011010000100101111100011100000000010100001111011111011111100021121221221111222221221111221121121221112112212122112112122221121122122111111111111111111111", "positions_angstrom": [[8.918, 8.432, 8.419], [3.354, 10.36, 12.259], [9.775, 1.052, 7.185], [7.662, 10.115, 10.056], [9.618, 9.006, 11.116], [5.562, 0.753, 11.176], [4.837, 8.443, 8.017], [9.92, 6.7, 11.862], [6.283, 1.078, 8.633], [0.777, 1.049, 6.598], [6.539, 7.787, 11.953], [5.702, 6.305, 5.588], [1.252, 10.316, 10.505], [4.876, 6.44, 9.978], [7.134, 6.383, 6.461], [1.746, 10.046, 12.01], [3.78, 4.45, 5.334], [2.109, 9.531, 5.473], [1.842, 8.138, 6.314], [5.511, 2.351, 7.987], [9.738, 8.44, 13.902], [2.535, 3.349, 7.287], [4.111, 5.93, 5.984], [8.019, 3.803, 10.472], [6.579, 3.515, 7.764], [1.359, 8.541, 12.421], [0.602, 1.181, 9.911], [4.037, 4.673, 11.772], [10.233, 8.184, 12.389], [8.486, 8.744, 9.978], [4.159, 5.885, 7.608], [8.142, 3.76, 7.486], [2.794, 3.078, 8.856], [0.865, 2.144, 12.633], [2.515, 4.192, 11.456], [10.182, 5.187, 12.421], [8.94, 2.442, 6.886], [2.239, 0.499, 6.171], [9.228, 8.556, 6.828], [8.087, 7.658, 6.059], [5.133, 6.892, 8.451], [8.111, 5.044, 6.461], [3.501, 2.99, 6.023], [4.367, 2.756, 9.056], [4.866, 2.257, 6.513], [0.088, 2.051, 11.157], [2.849, 6.98, 5.665], [6.506, 4.41, 10.592], [3.508, 9.333, 8.346], [3.264, 0.193, 7.452], [6.653, 6.576, 8.003], [2.259, 8.384, 7.883], [7.448, 7.646, 10.588], [1.27, 4.986, 12.084], [2.38, 2.679, 12.068], [4.533, 10.0, 11.187], [0.204, 7.961, 6.371], [2.374, 4.279, 9.84], [7.724, 2.207, 10.63], [6.042, 6.257, 12.315], [5.222, 8.648, 11.6], [1.082, 0.576, 13.054], [8.663, 4.085, 8.997], [6.849, 0.958, 10.153], [3.704, 9.804, 9.841], [9.025, 4.369, 11.591], [5.35, 5.388, 11.131], [1.87, 1.836, 9.198], [9.863, 5.438, 13.973], [9.102, 10.183, 6.576], [2.8, 1.732, 5.24], [9.939, 0.973, 8.805], [9.704, 7.998, 22.887], [4.488, 2.625, 19.254], [8.146, 2.621, 19.521], [6.204, 2.751, 22.889], [1.06, 5.156, 19.506], [0.957, 4.044, 23.261], [2.704, 1.275, 21.5], [4.468, 10.394, 19.665], [9.702, 9.25, 21.303], [2.704, 2.749, 22.887], [2.968, 3.694, 15.968], [9.633, 9.164, 15.866], [5.967, 7.22, 17.875], [6.135, 8.956, 19.155], [7.954, 1.605, 23.314], [2.704, 6.526, 21.502], [6.205, 6.525, 21.501], [7.952, 9.294, 23.261], [7.954, 5.413, 21.788], [5.732, 10.032, 17.408], [9.705, 6.528, 21.498], [0.953, 1.603, 23.312], [0.861, 1.022, 17.939], [6.437, 4.645, 17.559], [1.24, 4.818, 16.029], [9.774, 3.809, 19.176], [2.704, 8.0, 22.888], [4.453, 1.603, 23.313], [0.767, 7.905, 19.022], [3.065, 5.105, 17.715], [9.703, 1.277, 21.501], [7.608, 10.446, 19.63], [7.766, 4.444, 15.229], [4.454, 6.853, 23.313], [7.793, 6.307, 17.899], [6.203, 9.249, 21.305], [9.703, 4.0, 21.307], [0.702, 7.742, 16.219], [4.475, 1.086, 17.95], [6.222, 3.337, 15.861], [6.205, 7.998, 22.888], [9.676, 5.248, 17.633], [4.345, 7.901, 19.657], [4.45, 4.044, 23.262], [7.95, 4.045, 23.263], [2.931, 7.607, 17.548], [6.204, 1.276, 21.501], [2.395, 2.454, 17.596], [7.956, 6.853, 23.314], [4.454, 0.163, 21.788], [8.451, 7.39, 16.276], [1.089, 10.43, 19.65], [2.704, 4.0, 21.303], [2.628, 8.944, 19.25], [6.337, 3.602, 19.26], [0.952, 0.164, 21.786], [4.556, 5.104, 19.701], [4.454, 5.414, 21.789], [4.453, 9.294, 23.262], [7.952, 0.164, 21.788], [6.203, 3.998, 21.305], [7.959, 10.137, 15.649], [2.669, 3.736, 19.252], [0.952, 9.294, 23.259], [9.567, 10.18, 17.969], [8.115, 7.922, 19.1], [2.704, 9.248, 21.304], [9.704, 2.749, 22.889], [1.161, 6.28, 17.523], [0.953, 5.414, 21.789], [0.952, 6.853, 23.313], [4.413, 10.052, 14.96], [8.054, 6.558, 14.359], [4.687, 4.33, 15.107], [9.703, 8.895, 19.389], [6.279, 1.666, 14.631], [6.562, 2.012, 17.652], [2.343, 2.477, 14.618], [-0.095, 2.976, 13.554], [9.892, 3.782, 15.499], [9.711, 2.324, 17.439], [0.754, 10.449, 16.034], [7.22, 8.264, 13.277], [4.135, 1.501, 13.982], [4.409, 2.119, 16.22], [6.199, 10.447, 15.54], [0.864, 2.593, 19.464], [4.348, 6.461, 18.408], [2.763, 10.33, 17.683], [8.178, 1.139, 18.302], [2.502, 9.102, 15.901], [7.927, 5.151, 19.65]]}, "notes_on_the_results": {"known_limit": "Where our DFT code holds a lanthanide's 4f shell in the core, it uses pslibrary's PAW files with an added f projector. That projector was set by agreement with VASP, so a repeat in VASP isn't wholly independent. "}, "run_times": ["melt and quench of 2 cells with the learned potential PET-MAD, 64 runs (164 atoms): 2,379 to 7,115 s each on 4 vCPUs (AMD EPYC, Intel Xeon).", "r²SCAN relaxation in our DFT code, 128 runs (164 atoms): 133 to 1,207 s each on 16 vCPUs (AMD EPYC, Intel Xeon).", "HSE06 single point in our DFT code, 4 runs (164 atoms): 446 to 975 s each on 16 vCPUs (AMD EPYC, Intel Xeon)."]}